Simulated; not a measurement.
{"title": "Selective deposition: a molecule's loss from a full layer of SiMe₃(NMe₂) [(dimethylamino)trimethylsilane] on bare tetragonal W₂N(001), of the β-Mo₂N type, by heat", "notation": "A star marks what is bound to the surface. Where an atom or a bond is called the face's, it may be the layer's.", "scope": "Only a few sorts of loss were searched, and “the by-product” is whatever leaves the layer. The molecule's going back as it came isn't among them. What a scission leaves on the metal wasn't followed further.", "series": [{"series": "Selective deposition: a molecule's loss from a layer of SiMe₃(NMe₂) [(dimethylamino)trimethylsilane] on each surface, by heat", "what_changes": "the surface"}, {"series": "Selective deposition: a molecule's loss from a layer of each inhibitor on bare tetragonal W₂N(001), of the β-Mo₂N type, by heat", "what_changes": "the inhibitor"}], "method": {"slab": "The slab was cut from the bulk crystal, with 4 atomic layers. The lowest 2 are held at the bulk's places. The best arrangements from annealing with the learned potential PET-MAD-S were at most 0.01 eV lower in DFT. It carries a layer of SiC₅H₁₄N from SiMe₃(NMe₂), held by C–W and N–W bonds (SiMe₃(NMe₂) → SiC₅H₁₄N* + ½ H₂), with 3 in the cell, or 2.0 per nm². Learned potentials proposed that packing, and it's full by our own criterion. For each sort of loss up to three molecules were tried, from the half that the potential finds better held (or the nearest pairs, for a disulfide), and the easiest is given. A weaker one may go sooner, and the last ones later. For this record DFT relaxed all but the 48 held atoms of the slab's 159 (W₆₄Si₃C₁₅H₄₂N₃₅), in a periodic cell of 12.10 by 12.10 Å at 90° (1.46 nm²) that is 27.5 Å high.", "dft": "Plane-wave PAW DFT, with a cutoff of 510 eV (around which the plane waves fade out), a 2×2 mesh of k-points shifted from Γ by 0.5 and 0.5 of a step, Gaussian smearing of 0.2 eV and a dipole correction. Structures were converged on r²SCAN+rVV10's own forces, to 0.03 eV/Å unless a doubt says otherwise, by our optimiser, in which a learned potential only chooses the next point. Each energy is then a single point with a search for lower electronic states, magnetic ones included. The values in optB88-vdW, rev-vdW-DF2 and RPBE are such single points on r²SCAN+rVV10's structures, and not those methods' own minima or saddles. RPBE has no dispersion term, so can put a state that dispersion binds, as it does a large adsorbed molecule, far too high.", "search_for_reactions": "The sorts of reaction were chosen by rule, from the molecule's groups and the face's sites. Each was searched with the potential PET-MAD (PET-MAD-S 1.6, learned from r²SCAN without spin), with D3(BJ) added, from many conformers at a few sites of each kind, by climbing from half-made bonds and by driving them. DFT followed the likeliest paths of the likeliest sorts, going by their tops and by how firmly their products are held. A product is its own path's, where one was joined, and a lower one may lie at another site. A saddle has a negative curvature in DFT, and was followed down on both sides unless its outcome says otherwise. No barrier was searched for between the layer and a path's own start. A lower path, or another reaction altogether, may exist.", "warnings": "The optimiser's points go through the program's interface for dynamics, which can warn of a trajectory's energy whenever the search jumps to an unrelated structure. A real change of electronic state at a given structure shows against its single point, and is then listed as a doubt.", "states": "All of these are r²SCAN+rVV10's, unless a key names another method. An atom's number is its place in the cell, and a bonded neighbour is any atom within about 1.3 times the sum of the covalent radii, which at a saddle can be a mere contact. Energies count from the surface before the step, with any arriving gas far away. An imaginary wavenumber is from DFT's curvature along a direction that the optimiser's model gave, so its size is a lower limit. Atoms' moments are Hirshfeld's. The dipole is the whole cell's, and is positive where its positive end is on top. Lists of vibrations hold the other atoms still, and so can give a smaller imaginary one. Positions are those of the molecule and the atoms that hold it, with the vacuum along +z."}, "known_errors": ["This method's transition states missed our check against measurements: r²SCAN+rVV10 put 18 of 19, mostly of small molecules on silicon and metals, lower against the gas than experiments do, and was off by 0.38 eV on average (76% of their mean size, or 3.7 decades in a rate at 250 °C), and rev-vdW-DF2 by 0.30 eV (59%). A second check judged r²SCAN+rVV10's mean errors by pass marks that we fixed beforehand. Its measurements are mostly of small molecules, and its desorptions mostly of weakly bound ones, near 200 K. The 55 free-energy barriers to desorption from metals were 22% off, mostly too high, which passes, but is no better than guessing one value for all (rev-vdW-DF2 was 30% off, mostly too low, and misses). Without Au and Ag r²SCAN+rVV10's error is 32%, which would miss. The 31 on bare oxides and graphite were 18% off, which passes (rev-vdW-DF2 was 29% off, and misses). The 20 prefactors of desorption were 1.5 decades off, mostly too high, which only just passes, but is no better than guessing one value for all. The 16 free-energy barriers to a first reaction on metals were 26% off, mostly too low, which misses (rev-vdW-DF2 was 26% off, mostly too low, and misses). The 14 free-energy barriers to a layer's decomposition on metals were 51% off, mostly too high, which misses, and is no better than guessing one value for all (rev-vdW-DF2 was 50% off, and misses). The worst was four times too high, in a perfect layer that left its fragments no free site, and 3 more layers gave no value. The 10 chances that a precursor reacts at a collision were 4.2 decades off, too high in 8, which misses, and is no better than guessing one value for all (rev-vdW-DF2 was 4.0 decades off, too high in 8, and misses). About half of those references are our estimates from the dose that saturates a face, whereas the calculation is for its best site. The 12 chances that H₂ or CH₄ reacts at a collision with a metal were 1.6 decades off, too high in 12, which passes (rev-vdW-DF2 was 1.0 decades off, too high in 10, and passes). The 43 full layers' densities were 27% off, which misses. On metals the outcome was right for 42 of 43 molecules that react on heating, and 18 of 27 that leave whole, which misses. Another 5 of its slowest cases hadn't ended. No rate was checked for a precursor of Mo, Ru or Hf, on a native oxide, or for any precursor on a layer.", "Outside the rates, energies are electronic ones, extrapolated to no smearing, with no zero-point, thermal or entropy terms and no spin–orbit coupling. They hold for this slab and coverage, and the slab's size wasn't varied for this case.", "The layer is one small, perfect patch, and its neighbours' rearranging adds noise to every energy. A molecule beside a gap, a step or an earlier loss may go much sooner. One that has made further bonds to the face or to its neighbours, which this layer leaves out, may go much later.", "These are calculated steps on ideal slabs, and no forecast of whether or where a film grows, even where the methods agree. A rule that we built on such steps called 22 of 50 published cases of selective deposition rightly (44%), where always saying “no selectivity” gets 25.", "The W₂N(001) slab isn't in its lowest form. The values here count from the slab as it was prepared, unless they say otherwise."], "doubts": ["This ordered crystal is a model of the cubic phase, whose N atoms are disordered.", "Only the scission of one of each molecule's Si–C bonds was searched. Its other bonds may part far sooner.", "Some of these results are doubtful; see the notes after them."], "reactions": [{"sort": "Si–C scission", "equation": "C₅H₁₄NSi* → CH₂* + C₄H₁₂NSi*", "outcome": "DFT joined no sound path from the reactants to the product. A proposed top converged to a saddle, which wasn't followed down.", "doubts": ["Some of these results are doubtful; see the notes after them."], "values": [{"quantity": "energy of the highest saddle, from the surface before it", "eV": {"r²SCAN+rVV10": 1.33, "optB88-vdW": 1.4, "rev-vdW-DF2": 1.29, "RPBE": 1.56}, "agreement": "The slab's 3 methods with dispersion agree on the sign, and span 0.11 eV, or 8% of r²SCAN+rVV10's value. RPBE, without dispersion, has the same sign as r²SCAN+rVV10."}, {"quantity": "reaction energy with all the products on the surface, from the surface before it", "eV": {"r²SCAN+rVV10": 0.77, "optB88-vdW": 0.79, "rev-vdW-DF2": 0.75, "RPBE": 0.9}, "agreement": "The slab's 3 methods with dispersion agree on the sign, and span 0.04 eV, or 5% of r²SCAN+rVV10's value. RPBE, without dispersion, has the same sign as r²SCAN+rVV10."}], "notes": ["In optB88-vdW the atoms' moments differ much from r²SCAN+rVV10's in the surface before the step, the surface after the step and the saddle.", "In rev-vdW-DF2 the atoms' moments differ much from r²SCAN+rVV10's in the surface before the step, the surface after the step and the saddle.", "In RPBE the atoms' moments differ much from r²SCAN+rVV10's in the surface before the step, the surface after the step and the saddle."], "states": [{"state": "the saddle", "lengths_Å": {"Si139–C144": 2.1, "Si139–W75": 2.71, "N152–W91": 2.25}, "imaginary_wavenumber_per_cm": 157, "bonded_neighbours_Å": {"W75": "N87 2.15, N84 2.26, C144 2.27, Si139 2.71, W67 2.79, W68 2.81", "W91": "N82 2.08, N58 2.11, N152 2.25, N87 2.27", "Si139": "C147 1.90, C140 1.91, C144 2.10, N152 1.95, W75 2.71", "C144": "H146 1.08, H145 1.10, Si139 2.10, W92 2.20, W75 2.27", "N152": "C153 1.46, C151 1.47, Si139 1.95, W91 2.25"}, "bader_charges_e": {"W75": 0.84, "W91": 1.17, "Si139": 2.35, "C144": -1.0, "N152": -1.38}, "moments_muB": {"cell": 0.16, "W75": -0.03, "W91": -0.01, "Si139": 0.0, "C144": 0.0, "N152": 0.0}, "work_function_eV": 2.63, "dipole_e_Å": 1.43}, {"state": "the surface after the step", "is": "a minimum", "energy_eV": 0.77, "lengths_Å": {"Si97–C102": 3.14, "Si97–W80": 3.0, "N110–W80": 2.27}, "bonded_neighbours_Å": {"W80": "N81 2.14, N84 2.21, N110 2.27, W65 2.75, W72 2.77", "Si97": "N110 1.88, C105 1.90, C98 1.91, W96 2.59", "C102": "H104 1.09, H103 1.10, W78 2.14, W96 2.25", "N110": "C109 1.47, C111 1.47, Si97 1.88, W80 2.27"}, "bader_charges_e": {"W80": 0.88, "Si97": 1.89, "C102": -0.66, "N110": -1.42}, "moments_muB": {"cell": 0.1, "W80": 0.0, "Si97": 0.0, "C102": 0.0, "N110": 0.0}, "work_function_eV": 2.8, "cell's_moment_by_method_muB": {"r²SCAN+rVV10": 0.1, "rev-vdW-DF2": 0.0, "optB88-vdW": 0.0, "RPBE": 0.0}, "dipole_e_Å": 1.28, "other_bonds_since_the_reactants": "W78–C102 and W96–Si97 formed"}], "vibrations_at_its_top": {"method": "r²SCAN+rVV10, harmonic, with imaginary wavenumbers written as negative", "moving_atoms": "C2H7SiW", "zero_point_energy_less_the_reactants_eV": -0.05, "wavenumbers_per_cm": [3133, 3117, 3059, 2996, 2987, 2701, 2652, 1474, 1439, 1288, 1266, 1239, 1194, 1119, 866, 828, 802, 778, 697, 624, 546, 488, 450, 358, 303, 284, 262, 224, 201, 141, 135, 121, -184]}, "positions_Å": {"the saddle": "N58 4.54 4.56 10.04; W67 2.99 6.05 10.37; W68 6.07 9.13 10.33; W75 4.63 7.49 12.10; N82 2.99 2.94 12.33; N84 3.07 9.10 12.33; N87 6.11 5.93 12.08; W91 4.37 4.49 12.15; W92 7.53 7.75 12.12; Si139 4.91 6.39 14.56; C140 6.43 5.57 15.37; C144 6.09 7.94 13.78; H145 6.88 7.44 14.35; H146 5.83 8.86 14.29; C147 4.15 7.19 16.10; C151 4.26 3.55 15.15; N152 3.91 4.73 14.34; C153 2.47 4.92 14.52", "the surface after the step": "N58 4.54 4.53 10.04; W67 3.06 6.04 10.37; W68 6.05 9.08 10.35; W75 4.57 7.58 12.03; N82 3.03 3.07 12.31; N84 3.07 9.11 12.26; N87 6.09 6.02 12.29; W91 4.57 4.52 12.16; Si139 5.06 6.19 15.24; C140 6.89 6.40 15.59; C144 4.54 7.61 14.23; H145 5.18 8.43 14.59; H146 3.51 7.87 14.50; C147 4.24 6.13 16.93; C151 5.92 3.74 14.86; N152 4.73 4.51 14.47; C153 3.61 3.76 15.12"}, "notes_on_the_results": {"doubts": ["Its saddle is DFT's version of a proposed path's top, and wasn't joined to the reactants and the product, so a higher one may lie on the way.", "The program warned of the electronic state or energy of the surface before the step (unconfirmed state).", "The program warned of the electronic state or energy of the saddle (unconfirmed state)."]}}], "rates": {"about": "Rates are by transition-state theory, from each named method's energies on r²SCAN+rVV10's structures, with a value for each temperature. The spread is the range of the methods' logarithms. rev-vdW-DF2 and optB88-vdW are close kin, so their agreement shows little. Gases are ideal, with their translation, rigid rotation, symmetry number and spin. Calculated vibrations are r²SCAN+rVV10's harmonic ones, of the whole molecule and of the surface's light atoms that it engages. A small imaginary one counts as real, and any under 50 cm⁻¹ is raised to that. Estimated vibrations come from a rule of ours, which turns a gas's rigid motions into soft vibrations and is fitted to calculated ones, so their prefactors are only typical ones. On 919 calculated states, most of them outside that fit, it misses the free energy's thermal part by 12% on average (about 13-fold in a rate at 280 °C), and by far more with bulky ligands, so it's shifted to match a like calculated state where there is one. “At once” marks a constant over kT/h, about 10¹³ s⁻¹, where this theory fails and no spread is given. A reaction's rate is how fast an unreacted site is converted for good, if that were its only reaction. A product can fall back until its by-product leaves, or until a further step uses it up, which is assumed to take a second. Only the time that a site spends unreacted is counted, so a rate can exceed that step's. Tunnelling, other conformers and a weakly bound molecule's free gliding are left out, so the spread isn't the whole error. These are single steps on an ideal face, and not rates of growth.", "celsius": [150, 250, 350, 450], "reactions": [{"equation": "C₅H₁₄NSi* → CH₂* + C₄H₁₂NSi*", "note": "By r²SCAN+rVV10 at 150 °C its product mostly falls back, so its rate rests on the assumed further step, and would be higher if that is quicker, as when its parts move apart on the metal or one of them desorbs.", "vibrations": "calculated and estimated", "over_its_transition_state": {"log10_prefactor_per_second_at_250_C": 13.2, "arrhenius_activation_energy_eV_at_250_C": {"r²SCAN+rVV10": 1.31, "rev-vdW-DF2": 1.27, "optB88-vdW": 1.38}, "log10_rate_constant_per_second": {"r²SCAN+rVV10": [-2.4, 0.5, 2.6, 4.0], "rev-vdW-DF2": [-2.0, 0.9, 2.9, 4.3], "optB88-vdW": [-3.2, -0.1, 2.0, 3.6], "spread": [1.2, 1.0, 0.9, 0.7]}}, "log10_reverse_rate_constant_per_second": {"r²SCAN+rVV10": [6.2, 7.6, 8.5, 9.2], "rev-vdW-DF2": [6.4, 7.8, 8.7, 9.4], "optB88-vdW": [5.7, 7.2, 8.2, 8.9], "spread": [0.7, 0.6, 0.5, 0.5]}, "log10_rate_of_first_reaching_its_product_per_site_per_second": {"r²SCAN+rVV10": [-2.4, 0.5, 2.6, 4.0], "rev-vdW-DF2": [-2.0, 0.9, 2.9, 4.3], "optB88-vdW": [-3.2, -0.1, 2.0, 3.6], "spread": [1.2, 1.0, 0.9, 0.7]}, "log10_rate_per_site_per_second": {"r²SCAN+rVV10": [-8.7, -7.1, -6.0, -5.2], "rev-vdW-DF2": [-8.4, -6.9, -5.8, -5.1], "optB88-vdW": [-8.9, -7.3, -6.2, -5.3], "spread": [0.5, 0.4, 0.4, 0.2]}}]}, "notes_on_the_results": {"doubts": ["In C₅H₁₄NSi* → CH₂* + C₄H₁₂NSi* nothing was followed to the gas. Its products were reached by no joined path, and may still lie far above their lowest places. So the molecule may decompose nearly as fast as it crosses that top.", "The program warned of the electronic state or energy of the surface alone (unconfirmed state)."]}, "run_times": ["r²SCAN+rVV10 relaxation, with the learned potential PET-MAD choosing the steps, 2 runs (159 atoms): 1,036 to 1,835 s each on 32 vCPUs (AMD EPYC, Intel Xeon).", "r²SCAN+rVV10 single point, with a search for lower electronic states, 4 runs (159 atoms): 1,562 to 4,836 s each on 32 vCPUs (AMD EPYC, Intel Xeon).", "search for the step's paths with the learned potential PET-MAD and D3(BJ) (159 atoms): 2,380 s on 32 vCPUs (Intel Xeon).", "r²SCAN+rVV10 search for saddles and their ends in the DFT code, with the learned potential PET-MAD choosing the steps (159 atoms): 54,256 s on 32 vCPUs (Intel Xeon).", "search for the lowest product with the learned potential PET-MAD and D3(BJ) (159 atoms): 335 s on 32 vCPUs (Intel Xeon).", "r²SCAN+rVV10 search near a path's top in the DFT code, with the learned potential PET-MAD choosing the steps, 2 runs (159 atoms): 3,440 to 4,315 s each on 32 vCPUs (AMD EPYC, Intel Xeon).", "rev-vdW-DF2 single point, with a search for lower electronic states, 3 runs (159 atoms): 233 to 330 s each on 32 vCPUs (AMD EPYC, Intel Xeon).", "optB88-vdW single point, with a search for lower electronic states, 3 runs (159 atoms): 310 to 455 s each on 32 vCPUs (AMD EPYC, Intel Xeon).", "RPBE single point, with a search for lower electronic states, 3 runs (159 atoms): 365 to 595 s each on 32 vCPUs (Intel Xeon).", "r²SCAN+rVV10 force constants by finite differences in the DFT code, 4 runs (159 atoms): 732 to 6,392 s each on 32 vCPUs (AMD EPYC, Intel Xeon)."]}